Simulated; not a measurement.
{"formula": "La2PdAl7", "space_group": "I4_1md", "property": "relaxed structure and formation energy", "method": {"name": "r²SCAN", "program": "dft", "known_error": "On alloys and other crystals with few anions or none in our tests, it missed measured formation enthalpies by 0.05 eV per atom and volumes by 1.5% on average. Its competing phases and elements may have used one too. Put on one zero, their energies agreed within 0.13 meV per atom in nine of ten, but about one magnetic run in fifty ended in another state."}, "notes": ["A learned potential took the relaxation's first steps, and DFT finished it. No distortion of lower symmetry was looked for, except any that an order of spins or orbitals brings, so the crystal may be unstable against one.", "The hull is built from a list of measured and predicted phases of these elements, in the same method. Most of those were relaxed by a learned potential and then loosely by DFT, which in a few left the potential's cell as it was.", "In our tests the cohesive energies of 22 transition metals missed by 0.4 eV per atom on average, and a compound carries its elements' errors in proportion.", "The states at the Fermi level are averaged over about 0.1 eV.", "A label such as La1 counts that element's sites, in the structure's order.", "The formation energy is relative to double hcp La, fcc Pd (ferromagnetic in r²SCAN, unlike the real metal; the moments lower it by about 10 meV per atom) and fcc Al."], "caution": "Some of these results are doubtful; see the notes after them.", "structure": {"cell": {"a": 6.162, "c": 21.834}, "sites": [["La", "4a", 0, 0, 0], ["La", "4a", 0, 0, 0.4999], ["Pd", "4a", 0, 0, 0.6815], ["Al", "4a", 0, 0, 0.1874], ["Al", "4a", 0, 0, 0.305], ["Al", "4a", 0, 0, 0.7942], ["Al", "16c", 0.2374, 0.2485, 0.8725]], "relaxed_in": "r²SCAN", "before_relaxation": {"source": "a guess, made by putting other elements into another crystal's structure, and relaxing or resizing it with learned potentials", "space_group": "I4_1md", "cell": {"a": 6.199, "c": 21.52}, "sites": [["La", "4a", 0, 0, 0], ["La", "4a", 0, 0, 0.4976], ["Pd", "4a", 0, 0, 0.6809], ["Al", "4a", 0, 0, 0.1868], ["Al", "4a", 0, 0, 0.3062], ["Al", "4a", 0, 0, 0.7947], ["Al", "16c", 0.2356, 0.2494, 0.8726]]}}, "values": {"formation_energy_eV_per_atom": -0.611, "energy_above_hull_meV_per_atom": 0, "cohesive_energy_eV_per_atom": 4.32, "band_gap_eV": 0.0, "states_at_fermi_level_per_eV_per_atom": 0.22, "unenhanced_sommerfeld_coefficient_mJ_per_K2_per_mol_of_atoms": 0.51, "density_g_per_cm3": 4.59, "volume_Å3_per_atom": 20.73, "magnetic_order": "none", "dimensions_of_bonding": 3, "is_polar": true, "nearest_neighbours_Å": {"Pd–Al": 2.46, "Al–Al": 2.57, "La–Al": 3.23}, "neighbours": {"La1 and La2": "14 Al at 3.23 to 3.57 Å and 2 Pd at 3.42 Å", "Pd": "5 Al (1 at 2.46 and 4 at 2.49 Å) and 4 La at 3.42 Å", "Al1": "5 Al (1 at 2.57 and 4 at 2.64 Å) and 4 La at 3.37 Å", "Al2": "5 Al (1 at 2.57 and 4 at 2.68 Å) and 4 La at 3.31 Å", "Al3": "1 Pd at 2.46 Å, 4 Al at 2.72 Å and 4 La at 3.23 Å", "Al4": "1 Pd at 2.49 Å, 7 Al at 2.64 to 3.24 Å and 4 La at 3.42 to 3.57 Å [distorted cuboctahedron]"}, "lowest_mixture_of_other_formulas": [{"formula": "LaAl3", "space_group": "P6_3/mmc", "share_of_atoms": 0.6, "formation_energy_eV_per_atom": -0.481, "structure_is_from": "the Materials Project"}, {"formula": "LaPd2Al5", "space_group": "Immm", "share_of_atoms": 0.4, "formation_energy_eV_per_atom": -0.754, "structure_is_by_analogy": true}], "energy_above_that_mixture_meV_per_atom": -21}, "notes_on_the_results": {"notes": ["Learned potentials relaxed some other structures of this formula and put them higher, and DFT didn't calculate them, so one may still be lower. The nearest is in space group P-4m2, and is estimated to lie about 55 meV per atom higher.", "The relaxed crystal is itself among the listed phases, one built by analogy with a form of La₂NiAl₇.", "No lower state came from starting with parallel spins.", "Its electrons could fill whole bands, but these overlap the next by at least 1.14 eV."]}, "run_times": {"relaxation_and_ground_state": ["The learned potential PET-MAD, first guess at the structure, which DFT may not use (20 atoms): 13 s on 4 vCPUs (AMD EPYC).", "r²SCAN single point, 4 runs (20 atoms): from 15 s (72 k-points, light settings) to 40 s (32 k-points, spin-polarised) on 4 vCPUs (AMD EPYC), summing to 1.9 min.", "r²SCAN single point (20 atoms, 243 k-points): 17 s on 16 vCPUs (AMD EPYC).", "r²SCAN relaxation (20 atoms, 100 k-points, 5 steps): 20 s on 16 vCPUs (AMD EPYC).", "r²SCAN single point with band energies (20 atoms, 147 k-points, bands at 60 k-points): 25 s on 16 vCPUs (AMD EPYC).", "Together these used 25 vCPU-minutes."]}}